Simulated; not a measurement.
{"formula": "Hf6RuRh5", "space_group": "Cmmm", "property": "optical response and colour of a metal", "method": {"name": "r²SCAN", "program": "dft", "known_error": "In our tests on 21 metals, its reflectance near 633 nm missed the measured one by 4 percentage points in the median, but by 19 to 28 in copper, TiN and AuAl₂, and in an earlier test by 38 in VN."}, "notes": ["The spectrum is that of independent particles, without local fields or spin–orbit coupling. The free electrons' damping isn't calculated, but taken as 0.1 eV. The transitions between bands are smeared by 0.1 eV, and their lifetimes, which would smooth peaks and dips, are left out.", "A reflectance is a flat surface's at normal incidence, and the colour is that of its mirror reflection in daylight. They and ε are means over polarisations. The film is free-standing and has that mean ε, and the sunlight is AM1.5G. The sphere is far smaller than the wavelength, and a value for a range is a mean over photon energy. The dip is the lowest clear local minimum from 390 to 750 nm, and its place is only rough.", "The lowest plasmon is taken as the first energy at which ε₁ rises through zero with an ε₂ under 2, or under 5 if that zero is sharp. The strongest peak of energy loss can lie far higher. Over 8 eV ε₁ often grazes zero, so the plasmon can be many eV wide, and another zero could have counted. Its energy hasn't been tested against measurement."], "structure": {"cell": {"a": 4.643, "b": 13.933, "c": 6.361}, "sites": [["Hf", "4k", 0, 0, 0.2495], ["Hf", "8n", 0, 0.3339, 0.2495], ["Ru", "2b", 0.5, 0, 0], ["Rh", "2c", 0.5, 0, 0.5], ["Rh", "4i", 0, 0.1646, 0], ["Rh", "4j", 0, 0.1672, 0.5]], "relaxed_in": "r²SCAN", "starting_structure": "a calculated one from the Alexandria database"}, "values": {"unscreened_plasma_energy_of_free_electrons_eV": 5.6, "least_unscreened_plasma_energy_over_polarisations_eV": 4.96, "polarisation_of_plasmon_and_onset": "along a", "lowest_plasmon_eV": 12.34, "interband_onset_eV": null, "reflectance_percent": {"450 nm": 34, "550 nm": 34, "633 nm": 50, "650 nm": 53}, "permittivity_at_633_nm": {"ε1": -3.1, "ε2": 8.9}, "dip_in_reflectance": {"wavelength_nm": 520, "reflectance_percent": 32}, "interband_ε2": {"0.5 eV": 56, "0.75 eV": 23, "1 eV": 12, "1.25 eV": 11, "1.5 eV": 12, "2 eV": 8.2, "3 eV": 10, "5 eV": 13}, "plasmonic_quality_−ε1/ε2_at_633_nm": 0.34, "colour_CIELAB": {"L*": 67, "a*": 11, "b*": 4, "C*": 12}, "sunlight_absorbed_by_an_opaque_piece_percent": 41, "daylight_through_a_10_nm_film_percent": 47, "width_of_hyperbolic_range_eV": 0.0, "absorption_of_a_small_sphere_in_water_um2_per_um3": {"400 to 700 nm": 19, "700 to 1350 nm": 7.0}, "mean_interband_ε2_from_800_to_2500_nm": 19}, "ground_state": {"method": "r²SCAN", "program": "dft", "energy_above_hull_meV_per_atom": 66, "magnetic_order": "none"}, "notes_on_the_results": {"notes": ["The free electrons' plasma energy is 5.60 eV (5.9 along a, 5.8 along b and 5.0 along c). The plasmon is given for light polarised along a, where the crystal conducts best. That polarisation's ε₁ first rises through zero at 2.17 eV, but with an ε₂ of 6.5 that is too damped to count as a plasmon. The lowest zero that is sharp, or has little loss, is the plasmon at 12.34 eV.", "Up to 8 eV, the mean ε₂ of the transitions between bands has local peaks of 18 at 4.3 eV and 11 at 6.4 eV. For light polarised along a, the ε₂ of the transitions between bands is already over 1 at 0.3 eV, the lowest energy that is looked at, so no onset is given. A clear window, in which it stays under 1 just above the plasmon, is looked for only where the plasmon lies under 5 eV.", "At 633 nm, depending on the polarisation, it reflects 51% along a, 50% along b and 48% along c, a contrast of 3 points.", "Between 0.5 and 5 eV, a small sphere of it in water absorbs with its most prominent peak at 2.06 eV, where its cross-section for each volume is 26 μm² per μm³ and ε is −1.9 + 6.9i for the polarisation that absorbs most. By 5 eV that cross-section has risen further, to 41. The sphere's plasmon needs ε₁ near −3.5 and a small ε₂.", "From 4.52 eV to 4.69 eV, ε₁ is negative for one polarisation and positive for another, and that is the widest of several such stretches. But to count as hyperbolic it has to be larger in size than ε₂ in both, and no such range is 0.05 eV wide. Within that stretch it comes nearest at 4.59 eV, where ε is 0.37 + 16i along a, 0.71 + 16i along b and −0.74 + 16i along c."]}, "run_times": {"this_property": ["r²SCAN single point with independent-particle optics (12 atoms, 320 k-points, 80-point k-mesh for the optics, 253 bands, k·p interpolation between the k-points): 5.2 min on 4 vCPUs (Intel Xeon)."]}}